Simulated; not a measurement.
{"fragment": "CHCHCHCHCCC", "formula": "C7H4", "covered_by": "O*, 12 in the cell, or 10.7 a nm²", "face": "Mo(110)", "about": "Part of a network of reactions for the thermal atomic layer deposition of Mo on itself. The slab was cut from the crystal at rev-vdW-DF2's lattice (a = 3.149 Å), and is 6.7 Å thick, with its lowest 50% of atoms held. In rev-vdW-DF2's tests of this slab with Cl, CO and an adatom, a finer k-mesh than the energies' moved an energy of adsorption by up to 0.03 eV (1.5%), a wider cell (where the site was the same) by 0.02 eV (0.8%), and more held layers by 0.02 eV (0.9%), where the percentages are of those energies' mean size. ", "method": "Plane-wave PAW DFT in our DFT code. rev-vdW-DF2 made the structures and vibrations, from starts that learned potentials proposed, and r²SCAN+rVV10, optB88-vdW and RPBE are single points on those structures. optB88-vdW is close kin to rev-vdW-DF2, so their agreement shows little. RPBE has no dispersion, so it binds large fragments too weakly, to the slab and to each other. A star marks what is adsorbed. Energies are electronic, with no zero-point energy unless they say so. PET-MAD ran with D3 dispersion. The slab is Mo64, with its lowest 32 atoms held, in a cell of 1.12 nm² by 25 Å, with a dipole correction. Its k-mesh is 2×2 shifted for structures and 3×3 for energies, which are extrapolated from a Gaussian smearing of 0.2 eV. Each energy had a search for lower electronic states. rev-vdW-DF2's also tested for a magnet, and the other methods have spin only where it found one. In a bond or a structure the slab's atoms are marked (s) and the layer's (l), and z is from the slab's highest atom under the layer alone. Atoms count as bonded within 1.22 times the sum of their covalent radii plus 0.1 Å, and hollows of different stacking aren't told apart. Wavenumbers are with the slab held still, so by the reduced mass the stretch of a bond to one of its atoms is too low, by up to about half where that atom is much the lighter. The layer is held still too, so the stretch of a heavy atom's bond to one of its light atoms can be several times too low. The layer's copies are spectators, and whatever the equation names is added to them. Every structure has that same count, which stay whole on the slab but are arranged anew, and its energy is taken against the layer alone, as its own search arranged it, which needn't be the lowest way. What is added can squeeze the spectators into the rest of a small cell, which can cost more than on a wide face at this coverage. Only a metal atom that is added, bare or in a complex, may bond to spectators, and not if one of its ligands is their like. Any other bond to one counts as another species, and so as another step. Whether such a layer would form, or last at a process's temperature, isn't tested here.", "the_layer_alone_in_rev-vdW-DF2": {"copies_by_their_bonds": {"O to 3 Mo": 11, "O to 4 Mo": 1}}, "known_errors": ["Against 9 binding energies of H, O and small molecules on Ru, Rh and Ir, derived from measurements, the mean absolute error was 0.33 eV (29% of the mean size) in rev-vdW-DF2, 0.49 (43%) in r²SCAN+rVV10, 0.33 (29%) in optB88-vdW and 0.29 (25%) in RPBE. In rev-vdW-DF2, all of them were too strong. RPBE's error is mostly that of NH₃ and two alkanes, which it binds too weakly or not at all. In rev-vdW-DF2, 7 differences between them of over 0.2 eV (0.61 on average) were 25% off, and 100% had the right sign. So rev-vdW-DF2 missed our pass mark (0.2 eV and 25%, with differences under 50% off and 85% right in sign). Trends between faces are barely tested. No measured case had a halogen, a precursor or a large ligand, or was on Mo or a compound.", "That check is of clean faces. Among spectators only two values were checked, water's binding among O on Ru and CO's barrier to burning among O on Rh (with 0.44 of a layer, against the measured 0.5), and the mean absolute error was 0.18 eV (20% of the mean size) in rev-vdW-DF2, 0.33 (37%) in r²SCAN+rVV10, 0.18 (21%) in optB88-vdW and 0.27 (30%) in RPBE. These are too few for a pass.", "A lower arrangement may exist. A fragment that is no step's reactant has seldom had such a start.", "Of 161 random states and tops on covered faces, a search twice as long from another seed found one lower by over 0.1 eV for 29 (18%), by 1.12 eV at most, and only a higher one for 25. It found one for 1 of the 2 that had none.", "In 14 random cases with no spin in the narrower cells, VASP's r²SCAN+rVV10 gave the saddles' heights over their two ends within 0.008 eV of this program's on average (1.0% of their mean size), and 0.04 eV at worst."], "search": "The learned potential PET-MAD relaxed 72 starts, and then 32 changes to the lowest. Some were set aside, as it broke up (14 starts); it bonded to a spectator (13 starts); a spectator rose out of contact with the slab (1 start). Another learned potential relaxed the lowest again. DFT relaxed 5 of the proposed structures.", "reaction": "7 CH4(g) → CHCHCHCHCCC* + 12 H2(g)", "its_energy_eV": {"covered": {"rev-vdW-DF2": 8.71, "r²SCAN+rVV10": 9.59, "optB88-vdW": 8.92, "RPBE": 11.68, "range": "2.97 eV, 31% of their mean size (0.88 eV without RPBE)", "signs": "agree"}, "clean": {"rev-vdW-DF2": 5.63, "r²SCAN+rVV10": 6.36, "optB88-vdW": 5.85, "RPBE": 8.06}}, "rise_from_the_clean_face_eV": {"rev-vdW-DF2": 3.07, "r²SCAN+rVV10": 3.23, "optB88-vdW": 3.07, "RPBE": 3.62, "range": "0.55 eV, 17% of their mean size (0.16 eV without RPBE)", "signs": "agree"}, "in_rev-vdW-DF2": {"bonded": "C to 3 Mo (×3); C to 2 Mo (×2); C to 1 Mo (×2)", "bonded_on_the_clean_face": "C to 3 Mo (×4); C to 1 Mo (×2); C to 2 Mo; H to 1 Mo", "bonds_to_the_slab_Å": {"C1–Mo(s)": [2.01, 2.23, 2.28], "C2–Mo(s)": [2.23, 2.68], "C3–Mo(s)": [2.23, 2.28, 2.56], "C4–Mo(s)": [2.27], "C6–Mo(s)": [2.61, 2.62], "C8–Mo(s)": [2.35], "C10–Mo(s)": [2.13, 2.31, 2.43]}, "own_bonds_Å": {"C1–C2": 1.31, "C2–C3": 1.35, "C3–C4": 1.42, "C4–C6": 1.43, "C6–C8": 1.44, "C8–C10": 1.4}, "bader_charge_e": -1.52, "bader_charges_e": {"C1": -0.47, "C2": -0.29, "C3": -0.33, "C4": -0.09, "C6": -0.15, "C8": -0.06, "C10": -0.51}, "work_function_eV": {"the_layer_alone": 5.94, "with_it": 5.39}, "wavenumbers_cm-1": "179 200 242 299 313 351 366 428 455 475 481 511 537 553 741 771 795 873 932 962 993 1105 1168 1250 1260 1382 1391 1438 1707 2860 3048 3072 3085", "to_the_nearest_spectators_Å": ["H11–O(l) 2.29", "C8–O(l) 2.39", "H11–O(l) 2.43"], "structure_Å": "C1 0.00 0.00 1.29; C2 1.19 -0.03 1.84; C3 2.52 -0.09 1.63; C4 3.70 0.44 2.19; H5 3.68 1.36 2.78; C6 4.84 -0.43 2.23; H7 5.76 -0.06 2.69; C8 4.60 -1.84 2.26; H9 5.26 -2.44 2.90; C10 3.57 -2.49 1.55; H11 3.36 -3.49 2.00; Mo(s) -0.39 -1.68 -0.12; Mo(s) -1.27 0.91 0.02; Mo(s) 1.50 0.95 -0.14; Mo(s) 2.34 -1.64 0.04; Mo(s) 4.27 0.88 0.03; Mo(s) 5.05 -1.70 -0.04; Mo(s) 3.27 -4.24 -0.11; O(l) 4.58 -5.18 1.08; O(l) 6.49 -2.62 1.03; O(l) 1.86 -5.16 1.07"}, "run_times": ["a search for a fragment's layers with the learned potential PET-MAD (89 atoms): 1,288 s on 16 vCPUs (AMD EPYC).", "anneals by molecular dynamics, and relaxations with a learned potential, and not DFT (76 atoms): 125 s on one shared H100.", "relaxations with a learned potential, and not DFT, 2 runs (76 to 87 atoms): 2 s each on one shared H100.", "rev-vdW-DF2 relaxation of a slab in our DFT code, 10 runs (76 to 87 atoms): 40 to 350 s each on 16 vCPUs (AMD EPYC, Intel Xeon).", "rev-vdW-DF2 single point on a slab in our DFT code, with a search for lower electronic states, 4 runs (76 to 87 atoms): 20 to 1,756 s each on 16 vCPUs (AMD EPYC, Intel Xeon).", "a search for a fragment's poses with the learned potential PET-MAD (75 atoms): 475 s on 16 vCPUs (Intel Xeon).", "a search for a fragment's poses among spectators with the learned potential PET-MAD (87 atoms): 319 s on 16 vCPUs (AMD EPYC).", "r²SCAN+rVV10 single point on a slab in our DFT code, with a search for lower electronic states, 2 runs (76 to 87 atoms): 150 to 414 s each on 16 vCPUs (AMD EPYC, Intel Xeon).", "optB88-vdW single point on a slab in our DFT code, with a search for lower electronic states, 2 runs (76 to 87 atoms): 68 to 183 s each on 16 vCPUs (AMD EPYC, Intel Xeon).", "RPBE single point on a slab in our DFT code, with a search for lower electronic states, 2 runs (76 to 87 atoms): 35 to 43 s each on 16 vCPUs (AMD EPYC).", "rev-vdW-DF2 force constants of an adsorbate by finite differences in our DFT code, 2 runs (87 atoms): 550 to 1,244 s each on 16 vCPUs (AMD EPYC)."]}